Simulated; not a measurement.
{"formula": "ScNbS4", "space_group": "C2/m", "property": "phonon spectrum", "method": {"name": "harmonic phonons by finite displacements in r²SCAN+rVV10", "program": "Our DFT code for the forces and phonopy 4.13 for the interpolation, with our own scripts for the force constants and sums", "known_error": "In our tests of r²SCAN, 11 of 136 crystals with a measured structure had an imaginary mode, and in 7 crystals whose lowest mode was at 20i to 73i cm⁻¹, VASP's lay within 9 cm⁻¹ of it."}, "notes": ["The force constants are from frozen waves at 6 distinct wavevectors, on a superlattice that is at least 7 Å across.", "The electrons are smeared by 0.15 eV, which weakens any anomaly that comes from the Fermi surface.", "The zone's boundary is listed only where a wave doubles the cell.", "In a metal an imaginary mode can depend on the functional: in our test on a compound without moments, one of about 70i cm⁻¹ in r²SCAN was a real 75 in PBEsol.", "The k-points can move a metal's low modes far: in our tests a denser mesh raised one by half in one metal, and made a large imaginary one real in another.", "The dispersion's lines are in the reciprocal axes of the conventional cell, and run from Γ up to the wave that doubles the primitive cell. A point with * is interpolated, which is least sure for the lowest branches, and can make a real mode imaginary. On a superlattice under 10 Å across, a low mode with * can be off by half or more, as one was in our test of HfVGe.", "A negative frequency is an imaginary one.", "Wavevectors q are in the reciprocal axes of the conventional cell."], "caution": "Some of these results are doubtful; see the notes after them.", "values": {"has_imaginary_modes": true, "most_imaginary_frequency_cm-1": -159, "most_imaginary_at": "Γ", "highest_frequency_cm-1": 377, "optical_frequencies_at_gamma_cm-1": [-159, 77, 140, 156, 214, 228, 239, 251, 258, 270, 298, 309, 329, 353, 357], "frequencies_at_zone_boundary_cm-1": {"q = (1, 0, 0)": [-157, 33, 34, 63, 94, 149, 159, 225, 227, 236, 249, 261, 277, 296, 304, 343, 348, 377], "q = (0, 0, 1/2)": [-148, 64, 72, 98, 121, 124, 184, 229, 248, 256, 265, 272, 278, 302, 322, 338, 344, 365], "q = (1, 0, 1/2)": [-143, 60, 65, 94, 118, 123, 180, 234, 249, 250, 265, 270, 281, 299, 328, 342, 346, 355], "q = (1/2, 1/2, 1/2)": [-102, 99, 104, 149, 157, 185, 218, 226, 239, 243, 267, 277, 282, 290, 305, 338, 354, 362], "q = (1/2, 1/2, 0)": [-84, 93, 131, 183, 195, 200, 202, 236, 255, 256, 260, 284, 284, 304, 315, 324, 342, 352]}, "dispersion_cm-1": {"(ζ, 0, 0)": {"ζ = 0": [-159, 0, 0, 0, 77, 140, 156, 214, 228, 239, 251, 258, 270, 298, 309, 329, 353, 357], "ζ = 1/4*": [-159, 13, 13, 25, 80, 141, 157, 216, 228, 238, 251, 258, 271, 298, 308, 330, 351, 361], "ζ = 1/2*": [-158, 24, 24, 45, 86, 145, 158, 221, 227, 237, 250, 260, 274, 297, 306, 334, 351, 369], "ζ = 3/4*": [-157, 31, 31, 58, 91, 148, 159, 225, 226, 236, 250, 260, 276, 296, 305, 339, 350, 375], "ζ = 1": [-157, 33, 34, 63, 94, 149, 159, 225, 227, 236, 249, 261, 277, 296, 304, 343, 348, 377]}, "(0, ζ, 0)": {"ζ = 0": [-159, 0, 0, 0, 77, 140, 156, 214, 228, 239, 251, 258, 270, 298, 309, 329, 353, 357], "ζ = 1/4*": [19, 74, 92, 109, 157, 161, 214, 223, 238, 243, 257, 263, 270, 303, 317, 317, 337, 344], "ζ = 1/2*": [-84, 93, 131, 183, 194, 201, 202, 236, 255, 256, 260, 284, 284, 304, 316, 322, 342, 353], "ζ = 3/4*": [53, 83, 96, 112, 159, 163, 215, 226, 242, 245, 261, 271, 271, 304, 315, 327, 337, 348], "ζ = 1": [-157, 33, 34, 63, 94, 149, 159, 225, 227, 236, 249, 261, 277, 296, 304, 343, 348, 377]}, "(0, 0, ζ)": {"ζ = 0": [-159, 0, 0, 0, 77, 140, 156, 214, 228, 239, 251, 258, 270, 298, 309, 329, 353, 357], "ζ = 1/8*": [-158, 14, 28, 46, 84, 154, 155, 218, 234, 236, 251, 261, 266, 299, 307, 329, 352, 363], "ζ = 1/4*": [-153, 31, 56, 81, 91, 146, 178, 232, 233, 249, 252, 263, 266, 300, 306, 327, 351, 372], "ζ = 3/8*": [-149, 50, 80, 82, 114, 133, 184, 230, 248, 249, 264, 270, 274, 301, 317, 324, 350, 371], "ζ = 1/2": [-148, 64, 72, 98, 121, 124, 184, 229, 248, 256, 265, 272, 278, 302, 322, 338, 344, 365]}}, "density_of_states": {"bin_width_cm-1": 20, "percent_of_modes": [0, 1, 2, 3, 6, 4, 2, 3, 6, 4, 5, 8, 9, 12, 6, 8, 8, 8, 2], "percent_imaginary": 4.4}, "mean_frequency_cm-1": null, "zero_point_energy_meV_per_atom": null, "vibrational_entropy_J_per_K_mol_atoms": null, "isochoric_heat_capacity_J_per_K_mol_atoms": null}, "structure": {"cell": {"a": 13.067, "b": 3.547, "c": 6.202, "beta": 118.35}, "sites": [["Sc", "2a", 0, 0, 0], ["Nb", "2d", 0, 0.5, 0.5], ["S", "4i", 0.1253, 0, 0.7814], ["S", "4i", 0.3767, 0, 0.6943]], "relaxed_in": "r²SCAN+rVV10", "starting_structure": "a calculated one from the Alexandria database"}, "ground_state": {"method": "r²SCAN+rVV10", "program": "our DFT code", "energy_above_hull_meV_per_atom": 78, "magnetic_order": "none"}, "notes_on_the_results": {"notes": ["The imaginary modes weren't calculated again with more k-points, although too few can make one where the bands are steep.", "There are imaginary modes at 6 of the 6 wavevectors that were calculated. The lowest calculated mode is 159i cm⁻¹ at Γ. It has 58% of its kinetic energy on Nb and 40% on S, and moves the atoms mostly along b. So the crystal, as calculated, would distort at 0 K, unless zero-point motion prevents it. Heat can make such a structure stable, which harmonic phonons can't show.", "The sums over the modes don't count as values, since they need every mode to be real. With every imaginary mode, which is 4.4% of all, taken as a real one of the same size, the sums over the zone give a mean frequency of 225 cm⁻¹, a zero-point energy of 41.8 meV per atom, and at 298 K an entropy of 27.4 and a heat capacity of 22.4 J/(K·mol of atoms).", "It's calculated as a metal, without LO–TO splitting, so if the real crystal has a gap, the top of each band of modes may be too low.", "The remaining notes are on the crystal's structure and ground state.", "The ground state's bands, in r²SCAN+rVV10, touch or overlap only slightly, and that functional can close a real gap."]}, "run_times": {"this_property": ["Our DFT code, r²SCAN+rVV10 single point, 58 runs: from 9 s (6 atoms, 768 k-points) to 38 s (12 atoms, 384 k-points) on 16 vCPUs, summing to 22 min.", "phonopy, phonon spectrum and thermal properties from given force constants (6 atoms): 2 s on 4 vCPUs (Intel Xeon).", "phonopy, phonon density of states from given force constants (6 atoms): 2 s on 4 vCPUs (Intel Xeon).", "phonopy, phonon dispersion from given force constants (6 atoms): 1 s on 4 vCPUs (Intel Xeon).", "Together these used 6.0 vCPU-hours."]}}